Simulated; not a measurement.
{"formula": "K4Zn2GeSi", "space_group": "Amm2", "property": "band gap under pressure", "method": {"name": "r²SCAN, from cells of slightly less and more volume with the shape and atoms relaxed, at 0 K", "program": "dft", "known_error": "In our tests of r²SCAN on nine mostly stiff crystals without moments, the gap's dE/d ln V was on average 1.0 eV from the measured one and its dE/dP 7 meV per GPa, though a soft crystal's error per GPa can be many times that."}, "caution": "Some of these results are doubtful; see the notes after them.", "values": {"gap_slope_with_pressure_meV_per_GPa": -41.4, "gap_slope_with_log_volume_eV": 0.78, "least_direct_gap_slope_with_log_volume_eV": 1.11, "hydrostatic_bulk_modulus_GPa": 18.7}, "structure": {"cell": {"a": 6.067, "b": 10.425, "c": 7.776}, "sites": [["K", "4d", 0, 0.1679, 0], ["K", "4e", 0.5, 0.1685, 0.2875], ["Zn", "4c", 0.2518, 0, 0.6459], ["Ge", "2a", 0, 0, 0.4079], ["Si", "2b", 0.5, 0, 0.878]], "relaxed_in": "r²SCAN", "starting_structure": "a calculated one from the Open Quantum Materials Database"}, "ground_state": {"method": "r²SCAN", "program": "dft", "energy_above_hull_meV_per_atom": 0, "band_gap_eV": 0.53, "magnetic_order": "none"}, "notes_on_the_results": {"notes": ["With 2% less and more volume (steps of 0.02 in ln V), and the shape and atoms relaxed, the pressure changes by +0.39 and −0.36 GPa, which is a bulk modulus of 18.7 GPa. Each 1% of volume changes a by 0.39%, b by 0.37% and c by 0.24%.", "The r²SCAN gap changes by −16 meV when squeezed and by +15 meV when stretched, so dE/d ln V is 0.78 eV and dE/dP is −41.4 meV per GPa.", "The least direct gap changes by −23 meV when squeezed and by +22 meV when stretched, so its dE/d ln V is 1.11 eV and its dE/dP is −59.1 meV per GPa.", "A slope of under 1 eV in the volume is within the method's error, so even its sign is unsure.", "The remaining notes are on the crystal's structure and ground state.", "At its size, the gap in r²SCAN is typically 20 to 40% too narrow, by our tests, and can be under half the real one."]}, "run_times": {"this_property": ["r²SCAN relaxation in a fixed cell, 6 runs (8 atoms, 144 k-points): from 5 s (2 steps) to 16 s (4 steps) on 16 vCPUs, summing to 53 s.", "r²SCAN single point with band energies, 3 runs (8 atoms, 105 k-points, bands at 59 k-points): 9 to 10 s each on 4 vCPUs (AMD EPYC), summing to 29 s.", "Together these used 16 vCPU-minutes."]}}